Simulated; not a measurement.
{"formula": "Li3Ce2AgSe6", "space_group": "C2/m", "property": "spin–orbit splittings at the band edges", "method": {"name": "r²SCAN with spin–orbit coupling", "program": "dft", "known_error": "In our tests on 11 semiconductors with no atom heavier than tellurium, r²SCAN's split-off energies were typically 5% under the measured ones (in Carrier and Wei, arXiv:cond-mat/0403409), while its gaps are usually too narrow, and its spin splittings have had only one test against measurement (Sakano et al., arXiv:1205.3005)."}, "notes": ["The bands, and so the gap, were made self-consistent with spin–orbit coupling, with no atom moved.", "The crystal has an inversion, which with time reversal keeps every level twofold, so no band's spins are split.", "Coordinates of k are in the reciprocal axes of the conventional cell.", "The remaining notes are on the crystal's structure and ground state.", "r²SCAN leaves the 4f electron of trivalent Ce at the Fermi level, which can make an insulator a metal. A partly filled 4f shell has several states in r²SCAN, and a calculation can end in one that is up to 0.1 eV per atom above the lowest.", "r²SCAN puts Cu's and Ag's filled d levels too high, so such a compound's gap is typically 0.6 to 1.1 eV too narrow, and can close."], "caution": "The crystal's structure or ground state is in some doubt; see the notes after the results.", "values": {"r²SCAN_gap_without_the_coupling_eV": 0.67, "r²SCAN_gap_with_the_coupling_eV": 0.61, "valence_top_at": "zone-boundary point k = (0, 1, 0)", "conduction_bottom_at": "zone-boundary point k = (0, 0, 0.5)", "valence_spin_splitting_meV": 0, "valence_spin_splitting_coefficient_α_eV_Å": 0, "conduction_spin_splitting_meV": 0, "conduction_spin_splitting_coefficient_α_eV_Å": 0}, "structure": {"cell": {"a": 7.065, "b": 12.192, "c": 6.888, "beta": 110.14}, "sites": [["Li", "2a", 0, 0, 0], ["Li", "4g", 0, 0.3367, 0], ["Ag", "2d", 0, 0.5, 0.5], ["Ce", "4h", 0, 0.1669, 0.5], ["Se", "4i", 0.2435, 0, 0.759], ["Se", "8j", 0.2441, 0.1705, 0.246]], "relaxed_in": "r²SCAN", "starting_structure": "a calculated one from the Alexandria database"}, "ground_state": {"method": "r²SCAN", "program": "dft", "energy_above_hull_meV_per_atom": 41, "magnetic_order": "none"}, "notes_on_the_results": {"notes": ["Without the coupling, neither edge is a threefold level that lies clear of the other bands, so no split-off energy is given.", "The remaining notes are on the crystal's structure and ground state.", "Its Ce comes out tetravalent, with no moment, which is doubtful in a compound without N, O, F or Cl: in our tests Ce was trivalent in all 30 such compounds that had a gap and a measured structure, though most of their formulas ask for that. So the real crystal, if it exists, may have moments on Ce, and then a narrower gap or none, whatever the method's usual error."]}, "run_times": {"this_property": ["r²SCAN+SOC single point with band energies (12 atoms, 4×4×4 k-mesh, with a search for the band edges over many further k-points): 21 s on 16 vCPUs (Intel Xeon)."]}}